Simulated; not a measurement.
{"formula": "La2Zn5Si3", "space_group": "P-4m2", "property": "plasma frequency and Fermi velocity", "method": {"name": "r²SCAN", "program": "Our DFT code and BoltzTraP2 26.3.1", "known_error": "In our tests on 28 metals, its plasma frequencies missed the measured ones by 13% in the median and were mostly too high, most of all in the magnets Fe and FeSn, at 1.7 and 2.6 times the measured."}, "notes": ["BoltzTraP2 interpolated the bands from 4609 irreducible k-points. The sums over the Fermi surface are at 300 K, without spin–orbit coupling. The plasma frequency is Drude's, unscreened. All electrons are taken to have one mean free path λ, which isn't calculated. Correlations that make electrons heavier are left out."], "values": {"plasma_frequency_eV": 2.69, "rms_fermi_velocity_1e5_m_per_s": 4.04, "resistivity_times_mean_free_path_1e-16_ohm_m2": 30.0, "lowest_plasma_frequency_eV": 2.33, "highest_plasma_frequency_eV": 2.85, "resistivity_times_mean_free_path_along_best_axis_1e-16_ohm_m2": 26.7, "resistivity_times_mean_free_path_along_worst_axis_1e-16_ohm_m2": 39.9}, "structure": {"cell": {"a": 4.355, "c": 9.924}, "sites": [["La", "2g", 0, 0.5, 0.2538], ["Zn", "1a", 0, 0, 0], ["Zn", "1b", 0.5, 0.5, 0], ["Zn", "1c", 0.5, 0.5, 0.5], ["Zn", "2g", 0, 0.5, 0.8696], ["Si", "1d", 0, 0, 0.5], ["Si", "2g", 0, 0.5, 0.6234]], "relaxed_in": "r²SCAN", "starting_structure": "a calculated one from the Alexandria database"}, "ground_state": {"method": "r²SCAN", "program": "our DFT code", "energy_above_hull_meV_per_atom": 113, "magnetic_order": "none"}, "repeats": [{"of": "a sum over the Fermi surface", "report": ["Fermi surface at 300 K, on the structure that our DFT code relaxed, by BoltzTraP2 on VASP's bands in r²SCAN without spin–orbit coupling.", "The plasma frequency is 2.72 eV in the ab plane and 2.25 along c, with a root mean square of 2.57. The root-mean-square velocity is 3.84 × 10⁵ m/s. On its own k-mesh and at 300 K, this sum has 0.32 states per eV and atom at the Fermi level.", "With one mean free path for all electrons, the resistivity times that path is 28.0 × 10⁻¹⁶ Ω m² in the ab plane and 40.2 along c, with a harmonic mean of 31.2.", "Each run chooses its own uniform k-mesh, which here has 8,100 points, so part of any difference from another run may be the mesh's."], "run_times": {"this_calculation": ["BoltzTraP2, band interpolation and Boltzmann transport, 4 runs (10 atoms, 4 bands): from 4 s (50 irreducible k-points) to 6 s (680 irreducible k-points) on 4 vCPUs (AMD EPYC), summing to 21 s."]}}], "notes_on_the_results": {"notes": ["The plasma frequency is 2.85 eV in the ab plane and 2.33 along c, with a root mean square of 2.69. On their own k-mesh, these sums have 0.32 states per eV and atom at the Fermi level.", "The resistivity times λ is 26.7 × 10⁻¹⁶ Ω m² in the ab plane and 39.9 along c, with a harmonic mean of 30.0.", "The remaining notes are on the crystal's structure and ground state.", "Another structure of this formula, one built by analogy with a form of Sr₂Zn₅Si₃, in space group P4mm, lies 104 meV per atom below the crystal."]}, "run_times": {"this_property": ["Our DFT code, r²SCAN single point with band energies (10 atoms, 256 k-points, bands at 50 k-points): 22 s on 4 vCPUs (Intel Xeon).", "Our DFT code, r²SCAN single point with band energies, 11 runs (10 atoms, 256 k-points): from 18 s (bands at 126 k-points) to 96 s (bands at 2,305 k-points) on 16 vCPUs (Intel Xeon), summing to 7.5 min.", "BoltzTraP2, band interpolation and Boltzmann transport, 5 runs (10 atoms, 4 bands): from 4 s (50 irreducible k-points) to 30 s (1,768 irreducible k-points) on 4 vCPUs (AMD EPYC), summing to 56 s.", "BoltzTraP2, band interpolation and Boltzmann transport (10 atoms, 4 bands, 4,609 irreducible k-points): 2.1 min on 32 vCPUs (AMD EPYC).", "Together these used 3.2 vCPU-hours."]}}